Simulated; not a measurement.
{"formula": "Na3Sb", "space_group": "P6_3/mmc", "property": "an insulator's quasiparticle gap, with spin–orbit coupling", "method": {"name": "G₀W₀ with spin–orbit coupling, starting from the crystal as relaxed in r²SCAN+rVV10", "program": "dft", "run_in": "G₀W₀ with spin–orbit coupling", "as_run": ["G₀W₀ from r²SCAN, by the DFT code, on the structure that r²SCAN+rVV10 relaxed in the DFT code, with the screening's full dependence on frequency and without phonons. Each band edge is then moved as spin–orbit coupling moves it in r²SCAN."], "by_quantity": ["band gap, least direct gap: G₀W₀ from r²SCAN, plus r²SCAN's shift by spin–orbit coupling"], "in_general": "One step of many-body perturbation theory corrects the band edges, usually r²SCAN's. With elements beyond Ni, each then moves as spin–orbit coupling moves it in r²SCAN. Excitons and phonons are left out. On 23 heavy-atom crystals it missed measured gaps by 0.2 eV on average and 0.9 at worst, mostly too wide. Beyond those, CsF's was 0.8 too narrow. Copper's filled d levels make gaps about 1 eV too narrow, probably partly because our basis is incomplete. The DFT code calculates the quasiparticle levels, and r²SCAN's with and without the coupling. Our own scripts extrapolate the first in plane waves and k-points, interpolate them onto the crystal's denser bands, and add the coupling's effect.", "caveats": ["No parameter was fitted to measurement, but r²SCAN is G₀W₀'s usual start here because it came nearest to measured gaps in tests, which may have included this crystal."]}, "notes": ["G₀W₀ from r²SCAN, by the DFT code, on the structure that r²SCAN+rVV10 relaxed in the DFT code, with the screening's full dependence on frequency and without phonons. Each band edge is then moved as spin–orbit coupling moves it in r²SCAN."], "values": {"band_gap_by_G₀W₀_plus_r²SCAN's_shift_by_spin–orbit_coupling_in_eV": 1.32, "least_direct_gap_by_G₀W₀_plus_r²SCAN's_shift_by_spin–orbit_coupling_in_eV": 1.32, "excess_of_the_least_direct_gap_over_the_band_gap_by_G₀W₀_plus_r²SCAN's_shift_by_spin–orbit_coupling_in_eV": 0}, "structure": {"cell": {"a": 5.305, "c": 9.436}, "sites": [["Na", "2b", 0, 0, 0.25], ["Na", "4f", "1/3", "2/3", 0.5832], ["Sb", "2c", "1/3", "2/3", 0.25]], "relaxed_in": "r²SCAN+rVV10", "starting_structure": "a measured one from the Crystallography Open Database"}, "notes_on_the_results": {"notes": ["Band gap in G₀W₀, with spin–orbit coupling: 1.32 eV, direct, at Γ. Without the coupling the band gap is 1.49 eV. The steps and the error that follow are of that gap.", "In r²SCAN without rVV10, G₀W₀'s two edge states lie 1.02 eV apart. With bare exact exchange in place of r²SCAN's exchange and correlation they would lie 5.2 eV apart, so screening takes back 3.7 eV. The quasiparticles' weights Z are 0.73 at the top and 0.77 at the bottom.", "Convergence: 75 k-points, with the screening and the empty bands cut off at 100 eV, give an unconverged 1.41 eV. Extrapolating the mesh, from 48 and 75 points, changes that by +0.03 eV. Extrapolating the basis, by runs with harder PAW files and cutoffs of up to 260 eV on a coarser mesh, and by a remainder that is fitted to higher cutoffs in small cells, changes it by +0.05 eV. The numerical error is about ±0.06 eV, mostly from the basis."], "on_the_method": {"caveats": ["The numerical error is about ±0.06 eV, mostly from the basis."], "uncertainty_of_the_calculation": {"band gap": "0.06 eV"}}}, "run_times": {"this_calculation": ["G₀W₀@r²SCAN quasiparticle energies with their ground state, 4 runs (8 atoms): from 7 s (4 k-points, 564 bands, 100 eV screening cutoff) to 25 s (48 k-points, 564 bands, 100 eV screening cutoff) on 4 vCPUs (Intel Xeon), summing to 63 s.", "G₀W₀@r²SCAN quasiparticle energies with their ground state, 2 runs (8 atoms): 20 s (75 k-points, 564 bands, 100 eV screening cutoff) and 28 s (4 k-points, 2,237 bands, 260 eV screening cutoff) on 16 vCPUs.", "r²SCAN+rVV10 single point with band energies (8 atoms, 144 k-points, bands at 10 k-points): 8 s on 4 vCPUs (Intel Xeon).", "r²SCAN single point, 2 runs (8 atoms): 5 s (75 k-points) and 6 s (196 k-points) on 4 vCPUs (Intel Xeon).", "r²SCAN single point with band energies, 2 runs (8 atoms, 75 k-points): 4 s (bands at 3 k-points) and 7 s (bands at 48 k-points) on 4 vCPUs (Intel Xeon).", "r²SCAN+SOC single point with band energies (8 atoms, 75 k-points, with a search for the band edges over many further k-points): 6 s on 16 vCPUs (AMD EPYC).", "Together these used 21 vCPU-minutes."]}}